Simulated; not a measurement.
{"series": "the Ga vacancy in a stack of HfO₂ on Ga-terminated GaAs(001), by its depth at interface 2, the lower cation-terminated (001) face of GaAs under HfO₂", "what_changes": "its depth, and with it the local bonds and strain, and the potential of any built-in field, which in a glass is an accident of this small cell", "about": "These values are gathered from the members' own records, and the series may have further members that aren't given here. A pair of members is compared in the methods that have both. The methods disagree on it if two put it in opposite orders, each by more than any stated margin, and it's otherwise too close to tell if one is within that margin. Signs are counted likewise. A percentage is null where the mean size is within the margin. Agreement between methods doesn't show that they're right.", "quantities": [{"quantity": "the level +1/0, in eV over the valence edge of GaAs", "methods_and_checks": ["Plane-wave PAW DFT, with waves that fade out about a cutoff of 510 eV and end at 561, the one k-point (¼, ¼, ¼) and 0.01 eV of Gaussian smearing. The meta-GGA r²SCAN and the screened hybrid HSE06 each relaxed all the atoms, at a fixed lattice. Each cell is a periodic stack of 200 to 350 atoms or so, and a charge's images are corrected for in a model of layered dielectrics. Each charge has the lowest form that a search found near that site with the charge kept at the defect. Where a level lies outside the stack's gap, one of its charges is only metastable, and may lie several eV over a form that gives its carrier to the bands. A layer's band edges are calculated apart, in the same functional on a k-mesh, and lined up by the potential at its inner atoms. They are the bulk material's, and lack a thin layer's confinement, though a monolayer's are those of the lone sheet. A crystal's have r²SCAN's shift from spin–orbit coupling, which nothing else has, and a glass's lie in the tails of its bands. Against 10 measured levels of dangling bonds at Si and SiC under SiO₂, HSE06 was 0.58 eV off on average (28% of the gap). That failed our check, as it did no better between like cases than predicting no change. On Si its +1/0 levels were on average 0.31 eV too low (28%), and its 0/−1 levels 0.13 eV too high (12%). On SiC those of a C adatom over a second-layer C, which may not be the measured centre, were 2.01 eV too high (62%). Against 46 measured levels of main-group defects in bulk crystals, placed in the middle of such stacks' channels, HSE06 gave a value for 43, and was 0.13 eV off on average (7% of the gap). That missed our marks, but beat predicting no change between like cases. Against 24 measured levels of transition metals placed likewise, HSE06 was 0.18 eV off on average (13% of the gap). That passed our check. Against 9 measured levels in insulators, which are less surely assigned, HSE06 gave a value for 7, and was 0.54 eV off on average (8% of the insulator's calculated gap), mostly too low. That missed our marks, but beat predicting no change between like cases. Against 36 measured valence offsets at insulators, HSE06 was 0.73 eV off on average (36% of their size), mostly too low. That missed our marks, but beat predicting no change between like cases. HSE06's isotropic hyperfine couplings were a median of 22% from 9 measured ones. That missed our marks, but beat predicting no change between like cases."], "members": [{"member": "0.4 Å into the GaAs from interface 2, the lower cation-terminated (001) face of GaAs under HfO₂ (at Ga6, which was bonded to two As and two O)", "note": "In HSE06 these two charges are never the lowest together. In HSE06's charge +1 and 0 a neighbouring As has moved into the vacant site and left its own, which makes another defect. So a level between such a charge and another joins two different defects. In charge −2 the atoms ended in different forms in HSE06 and r²SCAN, so part of their difference is one of structure.", "HSE06": 1.11, "HISS": 1.29, "TASK": 1.16, "r²SCAN": 0.81}, {"member": "3.2 Å into the GaAs from interface 2, the lower cation-terminated (001) face of GaAs under HfO₂ (at Ga21, which was bonded to four As)", "note": "In HSE06 these two charges are never the lowest together. In HSE06's charge +3, +2, +1 and 0 a neighbouring As has moved into the vacant site and left its own, which makes another defect. So a level between such a charge and another joins two different defects. In a cell of twice the area, charge 0 didn't stay at the defect or gave no result, so it may be bound only by the small cell.", "HSE06": 0.68, "HISS": 0.91, "TASK": 0.57, "r²SCAN": 0.42}, {"member": "6.2 Å into the GaAs from interface 2, the lower cation-terminated (001) face of GaAs under HfO₂ (at Ga38, which was bonded to four As)", "note": "In HSE06 these two charges are never the lowest together. In HSE06's charge +1 and 0 a neighbouring As has moved into the vacant site and left its own, which makes another defect. So a level between such a charge and another joins two different defects. A cell of twice the area moves HSE06's energy of charge +1 by +0.17 eV, so the values aren't converged to better than that.", "HSE06": 0.9, "HISS": 1.15, "TASK": 0.83, "r²SCAN": 0.63}], "agreement": {"margin": 0.05, "HISS against HSE06": {"on_each_member's_sign": {"agree": 3, "disagree": 0}, "on_each_pair's_order": {"agree": 3, "disagree": 0}, "mean_difference": 0.22, "mean_absolute_difference_as_percent_of_the_mean_size": 24.5, "mean_absolute_difference_in_changes_between_members_as_percent_of_their_mean_size": 16.3}, "TASK against HSE06": {"on_each_member's_sign": {"agree": 3, "disagree": 0}, "on_each_pair's_order": {"agree": 3, "disagree": 0}, "mean_difference": -0.0433, "mean_absolute_difference_as_percent_of_the_mean_size": 8.6, "mean_absolute_difference_in_changes_between_members_as_percent_of_their_mean_size": 37.2}, "r²SCAN against HSE06": {"on_each_member's_sign": {"agree": 3, "disagree": 0}, "on_each_pair's_order": {"agree": 3, "disagree": 0}, "mean_difference": -0.277, "mean_absolute_difference_as_percent_of_the_mean_size": 30.9, "mean_absolute_difference_in_changes_between_members_as_percent_of_their_mean_size": 9.3}}}, {"quantity": "the level 0/−1, in eV over the valence edge of GaAs", "methods_and_checks": ["Plane-wave PAW DFT, with waves that fade out about a cutoff of 510 eV and end at 561, the one k-point (¼, ¼, ¼) and 0.01 eV of Gaussian smearing. The meta-GGA r²SCAN and the screened hybrid HSE06 each relaxed all the atoms, at a fixed lattice. Each cell is a periodic stack of 200 to 350 atoms or so, and a charge's images are corrected for in a model of layered dielectrics. Each charge has the lowest form that a search found near that site with the charge kept at the defect. Where a level lies outside the stack's gap, one of its charges is only metastable, and may lie several eV over a form that gives its carrier to the bands. A layer's band edges are calculated apart, in the same functional on a k-mesh, and lined up by the potential at its inner atoms. They are the bulk material's, and lack a thin layer's confinement, though a monolayer's are those of the lone sheet. A crystal's have r²SCAN's shift from spin–orbit coupling, which nothing else has, and a glass's lie in the tails of its bands. Against 10 measured levels of dangling bonds at Si and SiC under SiO₂, HSE06 was 0.58 eV off on average (28% of the gap). That failed our check, as it did no better between like cases than predicting no change. On Si its +1/0 levels were on average 0.31 eV too low (28%), and its 0/−1 levels 0.13 eV too high (12%). On SiC those of a C adatom over a second-layer C, which may not be the measured centre, were 2.01 eV too high (62%). Against 46 measured levels of main-group defects in bulk crystals, placed in the middle of such stacks' channels, HSE06 gave a value for 43, and was 0.13 eV off on average (7% of the gap). That missed our marks, but beat predicting no change between like cases. Against 24 measured levels of transition metals placed likewise, HSE06 was 0.18 eV off on average (13% of the gap). That passed our check. Against 9 measured levels in insulators, which are less surely assigned, HSE06 gave a value for 7, and was 0.54 eV off on average (8% of the insulator's calculated gap), mostly too low. That missed our marks, but beat predicting no change between like cases. Against 36 measured valence offsets at insulators, HSE06 was 0.73 eV off on average (36% of their size), mostly too low. That missed our marks, but beat predicting no change between like cases. HSE06's isotropic hyperfine couplings were a median of 22% from 9 measured ones. That missed our marks, but beat predicting no change between like cases."], "members": [{"member": "0.4 Å into the GaAs from interface 2, the lower cation-terminated (001) face of GaAs under HfO₂ (at Ga6, which was bonded to two As and two O)", "note": "In HSE06 these two charges are never the lowest together. In HSE06's charge +1 and 0 a neighbouring As has moved into the vacant site and left its own, which makes another defect. So a level between such a charge and another joins two different defects. In charge −2 the atoms ended in different forms in HSE06 and r²SCAN, so part of their difference is one of structure.", "HSE06": 0.2, "HISS": 0.37, "TASK": -0.66, "r²SCAN": -0.09}, {"member": "3.2 Å into the GaAs from interface 2, the lower cation-terminated (001) face of GaAs under HfO₂ (at Ga21, which was bonded to four As)", "note": "In HSE06 these two charges are never the lowest together. In HSE06's charge +3, +2, +1 and 0 a neighbouring As has moved into the vacant site and left its own, which makes another defect. So a level between such a charge and another joins two different defects. In a cell of twice the area, charge 0 didn't stay at the defect or gave no result, so it may be bound only by the small cell.", "HSE06": 0.3, "HISS": 0.14, "TASK": -0.09, "r²SCAN": -0.09}, {"member": "6.2 Å into the GaAs from interface 2, the lower cation-terminated (001) face of GaAs under HfO₂ (at Ga38, which was bonded to four As)", "note": "In HSE06 these two charges are never the lowest together. In HSE06's charge +1 and 0 a neighbouring As has moved into the vacant site and left its own, which makes another defect. So a level between such a charge and another joins two different defects. A cell of twice the area moves HSE06's energy of charge +1 by +0.17 eV, so the values aren't converged to better than that.", "HSE06": 0.14, "HISS": 0.13, "TASK": -0.29, "r²SCAN": -0.28}], "agreement": {"margin": 0.05, "HISS against HSE06": {"on_each_member's_sign": {"agree": 3, "disagree": 0}, "on_each_pair's_order": {"agree": 1, "disagree": 1, "too_close_to_tell": 1}, "mean_difference": 0.0, "mean_absolute_difference_as_percent_of_the_mean_size": 53.1, "mean_absolute_difference_in_changes_between_members_as_percent_of_their_mean_size": 206.2}, "TASK against HSE06": {"on_each_member's_sign": {"agree": 0, "disagree": 3}, "on_each_pair's_order": {"agree": 2, "disagree": 1}, "mean_difference": -0.56, "mean_absolute_difference_as_percent_of_the_mean_size": 262.5, "mean_absolute_difference_in_changes_between_members_as_percent_of_their_mean_size": 293.8}, "r²SCAN against HSE06": {"on_each_member's_sign": {"agree": 0, "disagree": 3}, "on_each_pair's_order": {"agree": 2, "disagree": 0, "too_close_to_tell": 1}, "mean_difference": -0.367, "mean_absolute_difference_as_percent_of_the_mean_size": 171.9, "mean_absolute_difference_in_changes_between_members_as_percent_of_their_mean_size": 81.3}}}, {"quantity": "the level −1/−2, in eV over the valence edge of GaAs", "methods_and_checks": ["Plane-wave PAW DFT, with waves that fade out about a cutoff of 510 eV and end at 561, the one k-point (¼, ¼, ¼) and 0.01 eV of Gaussian smearing. The meta-GGA r²SCAN and the screened hybrid HSE06 each relaxed all the atoms, at a fixed lattice. Each cell is a periodic stack of 200 to 350 atoms or so, and a charge's images are corrected for in a model of layered dielectrics. Each charge has the lowest form that a search found near that site with the charge kept at the defect. Where a level lies outside the stack's gap, one of its charges is only metastable, and may lie several eV over a form that gives its carrier to the bands. A layer's band edges are calculated apart, in the same functional on a k-mesh, and lined up by the potential at its inner atoms. They are the bulk material's, and lack a thin layer's confinement, though a monolayer's are those of the lone sheet. A crystal's have r²SCAN's shift from spin–orbit coupling, which nothing else has, and a glass's lie in the tails of its bands. Against 10 measured levels of dangling bonds at Si and SiC under SiO₂, HSE06 was 0.58 eV off on average (28% of the gap). That failed our check, as it did no better between like cases than predicting no change. On Si its +1/0 levels were on average 0.31 eV too low (28%), and its 0/−1 levels 0.13 eV too high (12%). On SiC those of a C adatom over a second-layer C, which may not be the measured centre, were 2.01 eV too high (62%). Against 46 measured levels of main-group defects in bulk crystals, placed in the middle of such stacks' channels, HSE06 gave a value for 43, and was 0.13 eV off on average (7% of the gap). That missed our marks, but beat predicting no change between like cases. Against 24 measured levels of transition metals placed likewise, HSE06 was 0.18 eV off on average (13% of the gap). That passed our check. Against 9 measured levels in insulators, which are less surely assigned, HSE06 gave a value for 7, and was 0.54 eV off on average (8% of the insulator's calculated gap), mostly too low. That missed our marks, but beat predicting no change between like cases. Against 36 measured valence offsets at insulators, HSE06 was 0.73 eV off on average (36% of their size), mostly too low. That missed our marks, but beat predicting no change between like cases. HSE06's isotropic hyperfine couplings were a median of 22% from 9 measured ones. That missed our marks, but beat predicting no change between like cases."], "members": [{"member": "0.4 Å into the GaAs from interface 2, the lower cation-terminated (001) face of GaAs under HfO₂ (at Ga6, which was bonded to two As and two O)", "note": "In HSE06 these two charges are never the lowest together. In HSE06's charge +1 and 0 a neighbouring As has moved into the vacant site and left its own, which makes another defect. So a level between such a charge and another joins two different defects. In charge −2 the atoms ended in different forms in HSE06 and r²SCAN, so part of their difference is one of structure.", "HSE06": 0.51, "HISS": 0.53, "TASK": 0.19, "r²SCAN": 0.18}, {"member": "3.2 Å into the GaAs from interface 2, the lower cation-terminated (001) face of GaAs under HfO₂ (at Ga21, which was bonded to four As)", "note": "In HSE06 these two charges are never the lowest together. In HSE06's charge +3, +2, +1 and 0 a neighbouring As has moved into the vacant site and left its own, which makes another defect. So a level between such a charge and another joins two different defects. In a cell of twice the area, charge 0 didn't stay at the defect or gave no result, so it may be bound only by the small cell.", "HSE06": 0.35, "HISS": 0.63, "TASK": 0.31, "r²SCAN": 0.14}, {"member": "6.2 Å into the GaAs from interface 2, the lower cation-terminated (001) face of GaAs under HfO₂ (at Ga38, which was bonded to four As)", "note": "In HSE06 these two charges are never the lowest together. In HSE06's charge +1 and 0 a neighbouring As has moved into the vacant site and left its own, which makes another defect. So a level between such a charge and another joins two different defects. A cell of twice the area moves HSE06's energy of charge +1 by +0.17 eV, so the values aren't converged to better than that.", "HSE06": 0.38, "HISS": 0.6, "TASK": 0.34, "r²SCAN": 0.2}], "agreement": {"margin": 0.05, "HISS against HSE06": {"on_each_member's_sign": {"agree": 3, "disagree": 0}, "on_each_pair's_order": {"agree": 0, "disagree": 2, "too_close_to_tell": 1}, "mean_difference": 0.173, "mean_absolute_difference_as_percent_of_the_mean_size": 41.9, "mean_absolute_difference_in_changes_between_members_as_percent_of_their_mean_size": 162.5}, "TASK against HSE06": {"on_each_member's_sign": {"agree": 3, "disagree": 0}, "on_each_pair's_order": {"agree": 0, "disagree": 2, "too_close_to_tell": 1}, "mean_difference": -0.133, "mean_absolute_difference_as_percent_of_the_mean_size": 32.3, "mean_absolute_difference_in_changes_between_members_as_percent_of_their_mean_size": 175.0}, "r²SCAN against HSE06": {"on_each_member's_sign": {"agree": 3, "disagree": 0}, "on_each_pair's_order": {"agree": 0, "disagree": 0, "too_close_to_tell": 3}, "mean_difference": -0.24, "mean_absolute_difference_as_percent_of_the_mean_size": 58.1, "mean_absolute_difference_in_changes_between_members_as_percent_of_their_mean_size": 93.8}}}, {"quantity": "the level −2/−3, in eV over the valence edge of GaAs", "methods_and_checks": ["Plane-wave PAW DFT, with waves that fade out about a cutoff of 510 eV and end at 561, the one k-point (¼, ¼, ¼) and 0.01 eV of Gaussian smearing. The meta-GGA r²SCAN and the screened hybrid HSE06 each relaxed all the atoms, at a fixed lattice. Each cell is a periodic stack of 200 to 350 atoms or so, and a charge's images are corrected for in a model of layered dielectrics. Each charge has the lowest form that a search found near that site with the charge kept at the defect. Where a level lies outside the stack's gap, one of its charges is only metastable, and may lie several eV over a form that gives its carrier to the bands. A layer's band edges are calculated apart, in the same functional on a k-mesh, and lined up by the potential at its inner atoms. They are the bulk material's, and lack a thin layer's confinement, though a monolayer's are those of the lone sheet. A crystal's have r²SCAN's shift from spin–orbit coupling, which nothing else has, and a glass's lie in the tails of its bands. Against 10 measured levels of dangling bonds at Si and SiC under SiO₂, HSE06 was 0.58 eV off on average (28% of the gap). That failed our check, as it did no better between like cases than predicting no change. On Si its +1/0 levels were on average 0.31 eV too low (28%), and its 0/−1 levels 0.13 eV too high (12%). On SiC those of a C adatom over a second-layer C, which may not be the measured centre, were 2.01 eV too high (62%). Against 46 measured levels of main-group defects in bulk crystals, placed in the middle of such stacks' channels, HSE06 gave a value for 43, and was 0.13 eV off on average (7% of the gap). That missed our marks, but beat predicting no change between like cases. Against 24 measured levels of transition metals placed likewise, HSE06 was 0.18 eV off on average (13% of the gap). That passed our check. Against 9 measured levels in insulators, which are less surely assigned, HSE06 gave a value for 7, and was 0.54 eV off on average (8% of the insulator's calculated gap), mostly too low. That missed our marks, but beat predicting no change between like cases. Against 36 measured valence offsets at insulators, HSE06 was 0.73 eV off on average (36% of their size), mostly too low. That missed our marks, but beat predicting no change between like cases. HSE06's isotropic hyperfine couplings were a median of 22% from 9 measured ones. That missed our marks, but beat predicting no change between like cases."], "members": [{"member": "0.4 Å into the GaAs from interface 2, the lower cation-terminated (001) face of GaAs under HfO₂ (at Ga6, which was bonded to two As and two O)", "note": "In HSE06 these two charges are never the lowest together. In HSE06's charge +1 and 0 a neighbouring As has moved into the vacant site and left its own, which makes another defect. So a level between such a charge and another joins two different defects. In charge −2 the atoms ended in different forms in HSE06 and r²SCAN, so part of their difference is one of structure.", "HSE06": 0.49, "HISS": 0.79, "TASK": 0.38, "r²SCAN": 0.28}, {"member": "3.2 Å into the GaAs from interface 2, the lower cation-terminated (001) face of GaAs under HfO₂ (at Ga21, which was bonded to four As)", "note": "In HSE06's charge +3, +2, +1 and 0 a neighbouring As has moved into the vacant site and left its own, which makes another defect. So a level between such a charge and another joins two different defects. In a cell of twice the area, charge 0 didn't stay at the defect or gave no result, so it may be bound only by the small cell."}, {"member": "6.2 Å into the GaAs from interface 2, the lower cation-terminated (001) face of GaAs under HfO₂ (at Ga38, which was bonded to four As)", "note": "In HSE06's charge +1 and 0 a neighbouring As has moved into the vacant site and left its own, which makes another defect. So a level between such a charge and another joins two different defects. A cell of twice the area moves HSE06's energy of charge +1 by +0.17 eV, so the values aren't converged to better than that.", "TASK": 0.8}]}, {"quantity": "the formation energy of charge +1, in eV, with atoms exchanged with their elements and the Fermi level at the valence edge of GaAs", "methods_and_checks": ["Plane-wave PAW DFT, with waves that fade out about a cutoff of 510 eV and end at 561, the one k-point (¼, ¼, ¼) and 0.01 eV of Gaussian smearing. The meta-GGA r²SCAN and the screened hybrid HSE06 each relaxed all the atoms, at a fixed lattice. Each cell is a periodic stack of 200 to 350 atoms or so, and a charge's images are corrected for in a model of layered dielectrics. Each charge has the lowest form that a search found near that site with the charge kept at the defect. Where a level lies outside the stack's gap, one of its charges is only metastable, and may lie several eV over a form that gives its carrier to the bands. A layer's band edges are calculated apart, in the same functional on a k-mesh, and lined up by the potential at its inner atoms. They are the bulk material's, and lack a thin layer's confinement, though a monolayer's are those of the lone sheet. A crystal's have r²SCAN's shift from spin–orbit coupling, which nothing else has, and a glass's lie in the tails of its bands. Against 10 measured levels of dangling bonds at Si and SiC under SiO₂, HSE06 was 0.58 eV off on average (28% of the gap). That failed our check, as it did no better between like cases than predicting no change. On Si its +1/0 levels were on average 0.31 eV too low (28%), and its 0/−1 levels 0.13 eV too high (12%). On SiC those of a C adatom over a second-layer C, which may not be the measured centre, were 2.01 eV too high (62%). Against 46 measured levels of main-group defects in bulk crystals, placed in the middle of such stacks' channels, HSE06 gave a value for 43, and was 0.13 eV off on average (7% of the gap). That missed our marks, but beat predicting no change between like cases. Against 24 measured levels of transition metals placed likewise, HSE06 was 0.18 eV off on average (13% of the gap). That passed our check. Against 9 measured levels in insulators, which are less surely assigned, HSE06 gave a value for 7, and was 0.54 eV off on average (8% of the insulator's calculated gap), mostly too low. That missed our marks, but beat predicting no change between like cases. Against 36 measured valence offsets at insulators, HSE06 was 0.73 eV off on average (36% of their size), mostly too low. That missed our marks, but beat predicting no change between like cases. HSE06's isotropic hyperfine couplings were a median of 22% from 9 measured ones. That missed our marks, but beat predicting no change between like cases."], "members": [{"member": "0.4 Å into the GaAs from interface 2, the lower cation-terminated (001) face of GaAs under HfO₂ (at Ga6, which was bonded to two As and two O)", "note": "In HSE06's charge +1 and 0 a neighbouring As has moved into the vacant site and left its own, which makes another defect. So a level between such a charge and another joins two different defects. In charge −2 the atoms ended in different forms in HSE06 and r²SCAN, so part of their difference is one of structure.", "HSE06": 3.23, "HISS": 3.51, "r²SCAN": 3.57}, {"member": "3.2 Å into the GaAs from interface 2, the lower cation-terminated (001) face of GaAs under HfO₂ (at Ga21, which was bonded to four As)", "note": "In HSE06's charge +3, +2, +1 and 0 a neighbouring As has moved into the vacant site and left its own, which makes another defect. So a level between such a charge and another joins two different defects. In a cell of twice the area, charge 0 didn't stay at the defect or gave no result, so it may be bound only by the small cell.", "HSE06": 3.27, "HISS": 3.66, "r²SCAN": 3.52}, {"member": "6.2 Å into the GaAs from interface 2, the lower cation-terminated (001) face of GaAs under HfO₂ (at Ga38, which was bonded to four As)", "note": "In HSE06's charge +1 and 0 a neighbouring As has moved into the vacant site and left its own, which makes another defect. So a level between such a charge and another joins two different defects. A cell of twice the area moves HSE06's energy of charge +1 by +0.17 eV, so the values aren't converged to better than that.", "HSE06": 3.19, "HISS": 3.61, "r²SCAN": 3.44}], "agreement": {"margin": 0.05, "all methods": {"on_each_member's_sign": {"agree": 3, "disagree": 0}, "on_each_pair's_order": {"agree": 0, "disagree": 1, "too_close_to_tell": 2}}, "HISS against HSE06": {"on_each_member's_sign": {"agree": 3, "disagree": 0}, "on_each_pair's_order": {"agree": 0, "disagree": 0, "too_close_to_tell": 3}, "mean_difference": 0.363, "mean_absolute_difference_as_percent_of_the_mean_size": 11.2, "mean_absolute_difference_in_changes_between_members_as_percent_of_their_mean_size": 175.0}, "r²SCAN against HSE06": {"on_each_member's_sign": {"agree": 3, "disagree": 0}, "on_each_pair's_order": {"agree": 1, "disagree": 0, "too_close_to_tell": 2}, "mean_difference": 0.28, "mean_absolute_difference_as_percent_of_the_mean_size": 8.7, "mean_absolute_difference_in_changes_between_members_as_percent_of_their_mean_size": 112.5}}}, {"quantity": "the formation energy of charge 0, in eV, with atoms exchanged with their elements", "methods_and_checks": ["Plane-wave PAW DFT, with waves that fade out about a cutoff of 510 eV and end at 561, the one k-point (¼, ¼, ¼) and 0.01 eV of Gaussian smearing. The meta-GGA r²SCAN and the screened hybrid HSE06 each relaxed all the atoms, at a fixed lattice. Each cell is a periodic stack of 200 to 350 atoms or so, and a charge's images are corrected for in a model of layered dielectrics. Each charge has the lowest form that a search found near that site with the charge kept at the defect. Where a level lies outside the stack's gap, one of its charges is only metastable, and may lie several eV over a form that gives its carrier to the bands. A layer's band edges are calculated apart, in the same functional on a k-mesh, and lined up by the potential at its inner atoms. They are the bulk material's, and lack a thin layer's confinement, though a monolayer's are those of the lone sheet. A crystal's have r²SCAN's shift from spin–orbit coupling, which nothing else has, and a glass's lie in the tails of its bands. Against 10 measured levels of dangling bonds at Si and SiC under SiO₂, HSE06 was 0.58 eV off on average (28% of the gap). That failed our check, as it did no better between like cases than predicting no change. On Si its +1/0 levels were on average 0.31 eV too low (28%), and its 0/−1 levels 0.13 eV too high (12%). On SiC those of a C adatom over a second-layer C, which may not be the measured centre, were 2.01 eV too high (62%). Against 46 measured levels of main-group defects in bulk crystals, placed in the middle of such stacks' channels, HSE06 gave a value for 43, and was 0.13 eV off on average (7% of the gap). That missed our marks, but beat predicting no change between like cases. Against 24 measured levels of transition metals placed likewise, HSE06 was 0.18 eV off on average (13% of the gap). That passed our check. Against 9 measured levels in insulators, which are less surely assigned, HSE06 gave a value for 7, and was 0.54 eV off on average (8% of the insulator's calculated gap), mostly too low. That missed our marks, but beat predicting no change between like cases. Against 36 measured valence offsets at insulators, HSE06 was 0.73 eV off on average (36% of their size), mostly too low. That missed our marks, but beat predicting no change between like cases. HSE06's isotropic hyperfine couplings were a median of 22% from 9 measured ones. That missed our marks, but beat predicting no change between like cases."], "members": [{"member": "0.4 Å into the GaAs from interface 2, the lower cation-terminated (001) face of GaAs under HfO₂ (at Ga6, which was bonded to two As and two O)", "note": "In HSE06's charge +1 and 0 a neighbouring As has moved into the vacant site and left its own, which makes another defect. So a level between such a charge and another joins two different defects. In charge −2 the atoms ended in different forms in HSE06 and r²SCAN, so part of their difference is one of structure.", "HSE06": 4.34, "HISS": 4.8, "r²SCAN": 4.39}, {"member": "3.2 Å into the GaAs from interface 2, the lower cation-terminated (001) face of GaAs under HfO₂ (at Ga21, which was bonded to four As)", "note": "In HSE06's charge +3, +2, +1 and 0 a neighbouring As has moved into the vacant site and left its own, which makes another defect. So a level between such a charge and another joins two different defects. In a cell of twice the area, charge 0 didn't stay at the defect or gave no result, so it may be bound only by the small cell.", "HSE06": 3.95, "HISS": 4.57, "r²SCAN": 3.94}, {"member": "6.2 Å into the GaAs from interface 2, the lower cation-terminated (001) face of GaAs under HfO₂ (at Ga38, which was bonded to four As)", "note": "In HSE06's charge +1 and 0 a neighbouring As has moved into the vacant site and left its own, which makes another defect. So a level between such a charge and another joins two different defects. A cell of twice the area moves HSE06's energy of charge +1 by +0.17 eV, so the values aren't converged to better than that.", "HSE06": 4.09, "HISS": 4.76, "r²SCAN": 4.07}], "agreement": {"margin": 0.05, "all methods": {"on_each_member's_sign": {"agree": 3, "disagree": 0}, "on_each_pair's_order": {"agree": 2, "disagree": 0, "too_close_to_tell": 1}}, "HISS against HSE06": {"on_each_member's_sign": {"agree": 3, "disagree": 0}, "on_each_pair's_order": {"agree": 2, "disagree": 0, "too_close_to_tell": 1}, "mean_difference": 0.583, "mean_absolute_difference_as_percent_of_the_mean_size": 14.1, "mean_absolute_difference_in_changes_between_members_as_percent_of_their_mean_size": 53.8}, "r²SCAN against HSE06": {"on_each_member's_sign": {"agree": 3, "disagree": 0}, "on_each_pair's_order": {"agree": 3, "disagree": 0}, "mean_difference": 0.00667, "mean_absolute_difference_as_percent_of_the_mean_size": 0.6, "mean_absolute_difference_in_changes_between_members_as_percent_of_their_mean_size": 17.9}}}, {"quantity": "the formation energy of charge −1, in eV, with atoms exchanged with their elements and the Fermi level at the valence edge of GaAs", "methods_and_checks": ["Plane-wave PAW DFT, with waves that fade out about a cutoff of 510 eV and end at 561, the one k-point (¼, ¼, ¼) and 0.01 eV of Gaussian smearing. The meta-GGA r²SCAN and the screened hybrid HSE06 each relaxed all the atoms, at a fixed lattice. Each cell is a periodic stack of 200 to 350 atoms or so, and a charge's images are corrected for in a model of layered dielectrics. Each charge has the lowest form that a search found near that site with the charge kept at the defect. Where a level lies outside the stack's gap, one of its charges is only metastable, and may lie several eV over a form that gives its carrier to the bands. A layer's band edges are calculated apart, in the same functional on a k-mesh, and lined up by the potential at its inner atoms. They are the bulk material's, and lack a thin layer's confinement, though a monolayer's are those of the lone sheet. A crystal's have r²SCAN's shift from spin–orbit coupling, which nothing else has, and a glass's lie in the tails of its bands. Against 10 measured levels of dangling bonds at Si and SiC under SiO₂, HSE06 was 0.58 eV off on average (28% of the gap). That failed our check, as it did no better between like cases than predicting no change. On Si its +1/0 levels were on average 0.31 eV too low (28%), and its 0/−1 levels 0.13 eV too high (12%). On SiC those of a C adatom over a second-layer C, which may not be the measured centre, were 2.01 eV too high (62%). Against 46 measured levels of main-group defects in bulk crystals, placed in the middle of such stacks' channels, HSE06 gave a value for 43, and was 0.13 eV off on average (7% of the gap). That missed our marks, but beat predicting no change between like cases. Against 24 measured levels of transition metals placed likewise, HSE06 was 0.18 eV off on average (13% of the gap). That passed our check. Against 9 measured levels in insulators, which are less surely assigned, HSE06 gave a value for 7, and was 0.54 eV off on average (8% of the insulator's calculated gap), mostly too low. That missed our marks, but beat predicting no change between like cases. Against 36 measured valence offsets at insulators, HSE06 was 0.73 eV off on average (36% of their size), mostly too low. That missed our marks, but beat predicting no change between like cases. HSE06's isotropic hyperfine couplings were a median of 22% from 9 measured ones. That missed our marks, but beat predicting no change between like cases."], "members": [{"member": "0.4 Å into the GaAs from interface 2, the lower cation-terminated (001) face of GaAs under HfO₂ (at Ga6, which was bonded to two As and two O)", "note": "In HSE06's charge +1 and 0 a neighbouring As has moved into the vacant site and left its own, which makes another defect. So a level between such a charge and another joins two different defects. In charge −2 the atoms ended in different forms in HSE06 and r²SCAN, so part of their difference is one of structure.", "HSE06": 4.54, "HISS": 5.17, "r²SCAN": 4.3}, {"member": "3.2 Å into the GaAs from interface 2, the lower cation-terminated (001) face of GaAs under HfO₂ (at Ga21, which was bonded to four As)", "note": "In HSE06's charge +3, +2, +1 and 0 a neighbouring As has moved into the vacant site and left its own, which makes another defect. So a level between such a charge and another joins two different defects. In a cell of twice the area, charge 0 didn't stay at the defect or gave no result, so it may be bound only by the small cell.", "HSE06": 4.25, "HISS": 4.71, "r²SCAN": 3.86}, {"member": "6.2 Å into the GaAs from interface 2, the lower cation-terminated (001) face of GaAs under HfO₂ (at Ga38, which was bonded to four As)", "note": "In HSE06's charge +1 and 0 a neighbouring As has moved into the vacant site and left its own, which makes another defect. So a level between such a charge and another joins two different defects. A cell of twice the area moves HSE06's energy of charge +1 by +0.17 eV, so the values aren't converged to better than that.", "HSE06": 4.23, "HISS": 4.89, "r²SCAN": 3.79}], "agreement": {"margin": 0.05, "all methods": {"on_each_member's_sign": {"agree": 3, "disagree": 0}, "on_each_pair's_order": {"agree": 2, "disagree": 1}}, "HISS against HSE06": {"on_each_member's_sign": {"agree": 3, "disagree": 0}, "on_each_pair's_order": {"agree": 2, "disagree": 0, "too_close_to_tell": 1}, "mean_difference": 0.583, "mean_absolute_difference_as_percent_of_the_mean_size": 13.4, "mean_absolute_difference_in_changes_between_members_as_percent_of_their_mean_size": 64.5}, "r²SCAN against HSE06": {"on_each_member's_sign": {"agree": 3, "disagree": 0}, "on_each_pair's_order": {"agree": 2, "disagree": 0, "too_close_to_tell": 1}, "mean_difference": -0.357, "mean_absolute_difference_as_percent_of_the_mean_size": 8.2, "mean_absolute_difference_in_changes_between_members_as_percent_of_their_mean_size": 64.5}}}, {"quantity": "the formation energy of charge −2, in eV, with atoms exchanged with their elements and the Fermi level at the valence edge of GaAs", "methods_and_checks": ["Plane-wave PAW DFT, with waves that fade out about a cutoff of 510 eV and end at 561, the one k-point (¼, ¼, ¼) and 0.01 eV of Gaussian smearing. The meta-GGA r²SCAN and the screened hybrid HSE06 each relaxed all the atoms, at a fixed lattice. Each cell is a periodic stack of 200 to 350 atoms or so, and a charge's images are corrected for in a model of layered dielectrics. Each charge has the lowest form that a search found near that site with the charge kept at the defect. Where a level lies outside the stack's gap, one of its charges is only metastable, and may lie several eV over a form that gives its carrier to the bands. A layer's band edges are calculated apart, in the same functional on a k-mesh, and lined up by the potential at its inner atoms. They are the bulk material's, and lack a thin layer's confinement, though a monolayer's are those of the lone sheet. A crystal's have r²SCAN's shift from spin–orbit coupling, which nothing else has, and a glass's lie in the tails of its bands. Against 10 measured levels of dangling bonds at Si and SiC under SiO₂, HSE06 was 0.58 eV off on average (28% of the gap). That failed our check, as it did no better between like cases than predicting no change. On Si its +1/0 levels were on average 0.31 eV too low (28%), and its 0/−1 levels 0.13 eV too high (12%). On SiC those of a C adatom over a second-layer C, which may not be the measured centre, were 2.01 eV too high (62%). Against 46 measured levels of main-group defects in bulk crystals, placed in the middle of such stacks' channels, HSE06 gave a value for 43, and was 0.13 eV off on average (7% of the gap). That missed our marks, but beat predicting no change between like cases. Against 24 measured levels of transition metals placed likewise, HSE06 was 0.18 eV off on average (13% of the gap). That passed our check. Against 9 measured levels in insulators, which are less surely assigned, HSE06 gave a value for 7, and was 0.54 eV off on average (8% of the insulator's calculated gap), mostly too low. That missed our marks, but beat predicting no change between like cases. Against 36 measured valence offsets at insulators, HSE06 was 0.73 eV off on average (36% of their size), mostly too low. That missed our marks, but beat predicting no change between like cases. HSE06's isotropic hyperfine couplings were a median of 22% from 9 measured ones. That missed our marks, but beat predicting no change between like cases."], "members": [{"member": "0.4 Å into the GaAs from interface 2, the lower cation-terminated (001) face of GaAs under HfO₂ (at Ga6, which was bonded to two As and two O)", "note": "In HSE06's charge +1 and 0 a neighbouring As has moved into the vacant site and left its own, which makes another defect. So a level between such a charge and another joins two different defects. In charge −2 the atoms ended in different forms in HSE06 and r²SCAN, so part of their difference is one of structure.", "HSE06": 5.05, "HISS": 5.69, "r²SCAN": 4.48}, {"member": "3.2 Å into the GaAs from interface 2, the lower cation-terminated (001) face of GaAs under HfO₂ (at Ga21, which was bonded to four As)", "note": "In HSE06's charge +3, +2, +1 and 0 a neighbouring As has moved into the vacant site and left its own, which makes another defect. So a level between such a charge and another joins two different defects. In a cell of twice the area, charge 0 didn't stay at the defect or gave no result, so it may be bound only by the small cell.", "HSE06": 4.6, "HISS": 5.34, "r²SCAN": 4.0}, {"member": "6.2 Å into the GaAs from interface 2, the lower cation-terminated (001) face of GaAs under HfO₂ (at Ga38, which was bonded to four As)", "note": "In HSE06's charge +1 and 0 a neighbouring As has moved into the vacant site and left its own, which makes another defect. So a level between such a charge and another joins two different defects. A cell of twice the area moves HSE06's energy of charge +1 by +0.17 eV, so the values aren't converged to better than that.", "HSE06": 4.61, "HISS": 5.49, "r²SCAN": 3.99}], "agreement": {"margin": 0.05, "all methods": {"on_each_member's_sign": {"agree": 3, "disagree": 0}, "on_each_pair's_order": {"agree": 2, "disagree": 0, "too_close_to_tell": 1}}, "HISS against HSE06": {"on_each_member's_sign": {"agree": 3, "disagree": 0}, "on_each_pair's_order": {"agree": 2, "disagree": 0, "too_close_to_tell": 1}, "mean_difference": 0.753, "mean_absolute_difference_as_percent_of_the_mean_size": 15.8, "mean_absolute_difference_in_changes_between_members_as_percent_of_their_mean_size": 53.3}, "r²SCAN against HSE06": {"on_each_member's_sign": {"agree": 3, "disagree": 0}, "on_each_pair's_order": {"agree": 2, "disagree": 0, "too_close_to_tell": 1}, "mean_difference": -0.597, "mean_absolute_difference_as_percent_of_the_mean_size": 12.6, "mean_absolute_difference_in_changes_between_members_as_percent_of_their_mean_size": 11.1}}}, {"quantity": "the formation energy of charge −3, in eV, with atoms exchanged with their elements and the Fermi level at the valence edge of GaAs", "methods_and_checks": ["Plane-wave PAW DFT, with waves that fade out about a cutoff of 510 eV and end at 561, the one k-point (¼, ¼, ¼) and 0.01 eV of Gaussian smearing. The meta-GGA r²SCAN and the screened hybrid HSE06 each relaxed all the atoms, at a fixed lattice. Each cell is a periodic stack of 200 to 350 atoms or so, and a charge's images are corrected for in a model of layered dielectrics. Each charge has the lowest form that a search found near that site with the charge kept at the defect. Where a level lies outside the stack's gap, one of its charges is only metastable, and may lie several eV over a form that gives its carrier to the bands. A layer's band edges are calculated apart, in the same functional on a k-mesh, and lined up by the potential at its inner atoms. They are the bulk material's, and lack a thin layer's confinement, though a monolayer's are those of the lone sheet. A crystal's have r²SCAN's shift from spin–orbit coupling, which nothing else has, and a glass's lie in the tails of its bands. Against 10 measured levels of dangling bonds at Si and SiC under SiO₂, HSE06 was 0.58 eV off on average (28% of the gap). That failed our check, as it did no better between like cases than predicting no change. On Si its +1/0 levels were on average 0.31 eV too low (28%), and its 0/−1 levels 0.13 eV too high (12%). On SiC those of a C adatom over a second-layer C, which may not be the measured centre, were 2.01 eV too high (62%). Against 46 measured levels of main-group defects in bulk crystals, placed in the middle of such stacks' channels, HSE06 gave a value for 43, and was 0.13 eV off on average (7% of the gap). That missed our marks, but beat predicting no change between like cases. Against 24 measured levels of transition metals placed likewise, HSE06 was 0.18 eV off on average (13% of the gap). That passed our check. Against 9 measured levels in insulators, which are less surely assigned, HSE06 gave a value for 7, and was 0.54 eV off on average (8% of the insulator's calculated gap), mostly too low. That missed our marks, but beat predicting no change between like cases. Against 36 measured valence offsets at insulators, HSE06 was 0.73 eV off on average (36% of their size), mostly too low. That missed our marks, but beat predicting no change between like cases. HSE06's isotropic hyperfine couplings were a median of 22% from 9 measured ones. That missed our marks, but beat predicting no change between like cases."], "members": [{"member": "0.4 Å into the GaAs from interface 2, the lower cation-terminated (001) face of GaAs under HfO₂ (at Ga6, which was bonded to two As and two O)", "note": "In HSE06's charge +1 and 0 a neighbouring As has moved into the vacant site and left its own, which makes another defect. So a level between such a charge and another joins two different defects. In charge −2 the atoms ended in different forms in HSE06 and r²SCAN, so part of their difference is one of structure.", "HSE06": 5.54, "HISS": 6.48, "r²SCAN": 4.76}, {"member": "3.2 Å into the GaAs from interface 2, the lower cation-terminated (001) face of GaAs under HfO₂ (at Ga21, which was bonded to four As)", "note": "In HSE06's charge +3, +2, +1 and 0 a neighbouring As has moved into the vacant site and left its own, which makes another defect. So a level between such a charge and another joins two different defects. In a cell of twice the area, charge 0 didn't stay at the defect or gave no result, so it may be bound only by the small cell.", "HSE06": 5.56, "HISS": 6.58, "r²SCAN": 4.72}, {"member": "6.2 Å into the GaAs from interface 2, the lower cation-terminated (001) face of GaAs under HfO₂ (at Ga38, which was bonded to four As)", "note": "In HSE06's charge +1 and 0 a neighbouring As has moved into the vacant site and left its own, which makes another defect. So a level between such a charge and another joins two different defects. A cell of twice the area moves HSE06's energy of charge +1 by +0.17 eV, so the values aren't converged to better than that.", "HSE06": 5.43, "HISS": 6.54, "r²SCAN": 4.64}], "agreement": {"margin": 0.05, "all methods": {"on_each_member's_sign": {"agree": 3, "disagree": 0}, "on_each_pair's_order": {"agree": 0, "disagree": 1, "too_close_to_tell": 2}}, "HISS against HSE06": {"on_each_member's_sign": {"agree": 3, "disagree": 0}, "on_each_pair's_order": {"agree": 0, "disagree": 1, "too_close_to_tell": 2}, "mean_difference": 1.02, "mean_absolute_difference_as_percent_of_the_mean_size": 18.6, "mean_absolute_difference_in_changes_between_members_as_percent_of_their_mean_size": 130.8}, "r²SCAN against HSE06": {"on_each_member's_sign": {"agree": 3, "disagree": 0}, "on_each_pair's_order": {"agree": 2, "disagree": 0, "too_close_to_tell": 1}, "mean_difference": -0.803, "mean_absolute_difference_as_percent_of_the_mean_size": 14.6, "mean_absolute_difference_in_changes_between_members_as_percent_of_their_mean_size": 46.2}}}, {"quantity": "the level +1/−2, in eV over the valence edge of GaAs", "methods_and_checks": ["Plane-wave PAW DFT, with waves that fade out about a cutoff of 510 eV and end at 561, the one k-point (¼, ¼, ¼) and 0.01 eV of Gaussian smearing. The meta-GGA r²SCAN and the screened hybrid HSE06 each relaxed all the atoms, at a fixed lattice. Each cell is a periodic stack of 200 to 350 atoms or so, and a charge's images are corrected for in a model of layered dielectrics. Each charge has the lowest form that a search found near that site with the charge kept at the defect. Where a level lies outside the stack's gap, one of its charges is only metastable, and may lie several eV over a form that gives its carrier to the bands. A layer's band edges are calculated apart, in the same functional on a k-mesh, and lined up by the potential at its inner atoms. They are the bulk material's, and lack a thin layer's confinement, though a monolayer's are those of the lone sheet. A crystal's have r²SCAN's shift from spin–orbit coupling, which nothing else has, and a glass's lie in the tails of its bands. Against 10 measured levels of dangling bonds at Si and SiC under SiO₂, HSE06 was 0.58 eV off on average (28% of the gap). That failed our check, as it did no better between like cases than predicting no change. On Si its +1/0 levels were on average 0.31 eV too low (28%), and its 0/−1 levels 0.13 eV too high (12%). On SiC those of a C adatom over a second-layer C, which may not be the measured centre, were 2.01 eV too high (62%). Against 46 measured levels of main-group defects in bulk crystals, placed in the middle of such stacks' channels, HSE06 gave a value for 43, and was 0.13 eV off on average (7% of the gap). That missed our marks, but beat predicting no change between like cases. Against 24 measured levels of transition metals placed likewise, HSE06 was 0.18 eV off on average (13% of the gap). That passed our check. Against 9 measured levels in insulators, which are less surely assigned, HSE06 gave a value for 7, and was 0.54 eV off on average (8% of the insulator's calculated gap), mostly too low. That missed our marks, but beat predicting no change between like cases. Against 36 measured valence offsets at insulators, HSE06 was 0.73 eV off on average (36% of their size), mostly too low. That missed our marks, but beat predicting no change between like cases. HSE06's isotropic hyperfine couplings were a median of 22% from 9 measured ones. That missed our marks, but beat predicting no change between like cases."], "members": [{"member": "3.2 Å into the GaAs from interface 2, the lower cation-terminated (001) face of GaAs under HfO₂ (at Ga21, which was bonded to four As)", "note": "In HSE06's charge +3, +2, +1 and 0 a neighbouring As has moved into the vacant site and left its own, which makes another defect. So a level between such a charge and another joins two different defects. In a cell of twice the area, charge 0 didn't stay at the defect or gave no result, so it may be bound only by the small cell.", "HSE06": 0.44, "HISS": 0.56, "TASK": 0.26, "r²SCAN": 0.16}, {"member": "6.2 Å into the GaAs from interface 2, the lower cation-terminated (001) face of GaAs under HfO₂ (at Ga38, which was bonded to four As)", "note": "In HSE06's charge +1 and 0 a neighbouring As has moved into the vacant site and left its own, which makes another defect. So a level between such a charge and another joins two different defects. A cell of twice the area moves HSE06's energy of charge +1 by +0.17 eV, so the values aren't converged to better than that.", "HSE06": 0.47, "HISS": 0.63, "TASK": 0.3, "r²SCAN": 0.18}], "agreement": {"margin": 0.05, "HISS against HSE06": {"on_each_member's_sign": {"agree": 2, "disagree": 0}, "on_each_pair's_order": {"agree": 0, "disagree": 0, "too_close_to_tell": 1}, "mean_difference": 0.14, "mean_absolute_difference_as_percent_of_the_mean_size": 30.8, "mean_absolute_difference_in_changes_between_members_as_percent_of_their_mean_size": null}, "TASK against HSE06": {"on_each_member's_sign": {"agree": 2, "disagree": 0}, "on_each_pair's_order": {"agree": 0, "disagree": 0, "too_close_to_tell": 1}, "mean_difference": -0.175, "mean_absolute_difference_as_percent_of_the_mean_size": 38.5, "mean_absolute_difference_in_changes_between_members_as_percent_of_their_mean_size": null}, "r²SCAN against HSE06": {"on_each_member's_sign": {"agree": 2, "disagree": 0}, "on_each_pair's_order": {"agree": 0, "disagree": 0, "too_close_to_tell": 1}, "mean_difference": -0.285, "mean_absolute_difference_as_percent_of_the_mean_size": 62.6, "mean_absolute_difference_in_changes_between_members_as_percent_of_their_mean_size": null}}}]}